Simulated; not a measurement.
{"formula": "Sm2O2(CN2)", "space_group": "P-3m1", "property": "large polarons", "method": {"name": "r²SCAN, by Fröhlich's model and Feynman's solution of it, from the band masses, the Born charges and the vibrations at Γ", "program": "our DFT code", "known_error": "In our tests on six simple semiconductors and halides, the electrons' coupling lay within 20% of the value that follows from measurements in five (listed by Devreese, arXiv:cond-mat/0004497) and was half of it in CuCl (whose measured phonon we took from memory), and holes, edges of d or f bands and compounds of Pb, Bi or Po weren't tested; none of those tests used our PAW files with 4f in the core."}, "notes": ["With 4f held in the core, the band edges are those of the other electrons, and the real crystal may have a 4f level between them.", "Masses are in electron masses, at the polar phonons' energy from each band edge, and α is the Fröhlich coupling. The model leaves out short-range forces, which can trap a carrier whatever its α.", "Here k is in the reciprocal vectors of the cell that is given.", "The remaining notes are on the crystal's structure and ground state.", "Sm is calculated as trivalent, with its 4f electrons held in the core, so their moment and levels are left out. Its PAW file is pslibrary's, regenerated with an added f projector that was set by agreement with VASP.", "Sm's empty 4f level may really lie below the conduction band, and narrow the gap.", "The gap in r²SCAN is usually too narrow, unless a real 4f level lies inside it."], "structure": {"cell": {"a": 3.828, "c": 8.269}, "sites": [["Sm", "2d", "1/3", "2/3", 0.3207], ["C", "1a", 0, 0, 0], ["O", "2d", "1/3", "2/3", 0.6031], ["N", "2c", 0, 0, 0.1485]], "relaxed_in": "r²SCAN", "starting_structure": "a calculated one from the Materials Project"}, "values": {"electron_frohlich_coupling": 2.29, "electron_polaron_binding_meV": 146, "electron_polaron_mass_m_e": 1.3, "hole_frohlich_coupling": 5.32, "hole_polaron_binding_meV": 354, "hole_polaron_mass_m_e": 21, "mean_longitudinal_polar_phonon_meV": 61}, "ground_state": {"method": "r²SCAN", "program": "our DFT code", "energy_above_hull_meV_per_atom": 0, "magnetic_order_without_4f_moments": "none"}, "notes_on_the_results": {"notes": ["ε∞ is 3.90 and ε₀ is 11.0, and 1/ε∞ − 1/ε₀, as a mean over directions, is 0.167. The longitudinal polar modes that screen most lie between 32 and 82 meV.", "Electrons, at Γ: the conductivity mass is 0.80, and α uses ⟨√m⟩² = 0.82. Summed over the polar modes, α is 2.29, and with a mean phonon of 62 meV the length √(ħ/2mω) is 8.7 Å. The polaron is bound by 146 meV, and its mass is 1.3. Another valley at K, 0.10 eV further from the gap, is left out.", "Holes, at a point near k = (0.03, 0, 0.07): the conductivity mass is 4.3, and α uses ⟨√m⟩² = 4.3, over 2 bands. Summed over the polar modes, α is 5.32, and with a mean phonon of 61 meV the length √(ħ/2mω) is 3.8 Å. The polaron is bound by 354 meV, and its mass is 21. The bands' mixing, which is left out, would make the polaron heavier. By direction and band, the masses run from about 1.8 to 7.2 or more, so one mass stands for them only roughly. So heavy a carrier, with so short a length, may really be a small polaron, which this model doesn't describe."]}, "run_times": {"this_property": ["Our DFT code, r²SCAN DFPT Γ-point phonons, permittivity and Born charges with their ground state (7 atoms, 108 k-points, 144-point k-mesh for the field's response in a reduced basis, 400-point k-mesh for the sum of the electric susceptibility): 2.1 min on 4 vCPUs (AMD EPYC).", "Our DFT code, r²SCAN single point with band energies, 6 runs (7 atoms, 108 k-points): from 6 s (bands at 12 k-points) to 11 s (bands at 197 k-points) on 4 vCPUs (AMD EPYC), summing to 48 s.", "Together these used 12 vCPU-minutes."]}}